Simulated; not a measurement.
{"formula": "ZnWN2", "space_group": "P6_3/mmc", "property": "point defect", "of": {"defect": "N on W's site"}, "method": {"name": "HSE06 supercell at one k-point, with the atoms held where r²SCAN left them after a search in PBEsol, and corrected for its size", "program": "VASP 6.6.1, with our DFT code for the band gap and the permittivities, our DFT code for the step to the valence-band top, and pydefect 0.10.1 for the correction", "known_error": "This sort of defect wasn't checked systematically, but donors' levels deeper than 0.1 eV were 0.3 eV from measured ones on average, and anion vacancies' 0.5 eV. Any check of this hybrid's levels against measurement, here or in the notes, used r²SCAN's step from the supercell's highest filled level to the valence-band top. None was repeated with the hybrid's own step, which is used here. That step is calculated in our DFT code, and is taken to be the same in VASP."}, "notes": ["Charges from +1 to −3 were calculated, in a supercell of 96 atoms whose images lie 10.1 Å apart. There, at one mean-value k-point, away from Γ, VASP relaxed 20 defect structures with PBEsol, and then, with r²SCAN, the best at each charge that the defect held. A relaxation stops, often at its first step in the second functional, once it is predicted to gain under 4 meV more in the first or 8 meV in the second, and that gain is counted. One that runs out of steps may have up to 50 meV left. The size correction (after Kumagai and Oba) uses a static permittivity of 18 to 36 by axis.", "Only the nearest neighbours are listed, so longer bonds may be left out."], "caution": "Some of these results are doubtful; see the notes after them.", "values": {"host_band_gap_eV": 0.96, "stable_charges": [0, -1, -2, -3], "transition_levels": [{"charges": "0/-1", "above_valence_band_eV": 0.05, "below_conduction_band_eV": 0.91}, {"charges": "-1/-2", "above_valence_band_eV": 0.06, "below_conduction_band_eV": 0.9}, {"charges": "-2/-3", "above_valence_band_eV": 0.46, "below_conduction_band_eV": 0.5}]}, "structure": {"cell": {"a": 2.904, "c": 10.768}, "sites": [["Zn", "2a", 0, 0, 0], ["W", "2c", "1/3", "2/3", 0.25], ["N", "4f", "1/3", "2/3", 0.6294]], "relaxed_in": "r²SCAN", "starting_structure": "a calculated one from the Open Quantum Materials Database"}, "ground_state": {"method": "r²SCAN", "program": "our DFT code", "energy_above_hull_meV_per_atom": 35, "magnetic_order": "none"}, "notes_on_the_results": {"notes": ["VASP then ran HSE06 on four of the defect's structures and on the perfect cell, with the atoms held. Those are the states that were stable in r²SCAN or might become so, and the hybrid hasn't tested any other charge. The valence-band top is the perfect cell's highest level, moved by HSE06's own step from its k-point to the true top, and the gap of 1.0 eV is HSE06's by our DFT code. These values leave out spin–orbit coupling, which hardly changes the ground state's gap. The step from the perfect cell's highest filled level to the valence-band top is 0.42 eV, by two HSE06 runs in our DFT code on r²SCAN's structures: the perfect supercell at its one k-point, and the crystal's own cell on a k-mesh. Having only one k-point shifts that level, usually downwards through the exact exchange, and counting the step from it cancels that error.", "As the Fermi level rises through the gap, the defect's charge goes from 0 to −1, then −2, then −3. (0/−1) lies 0.05 eV above the valence-band top and 0.91 eV below the conduction-band bottom. (−1/−2) lies 0.06 eV above the valence-band top and 0.90 eV below the conduction-band bottom. (−2/−3) lies 0.46 eV above the valence-band top and 0.50 eV below the conduction-band bottom. No positive state was found to be stable in the gap.", "Counting from the valence-band top, the study from r²SCAN's energies, in the same gap, has (0/−1) shallow, about 0.01 eV from the valence-band top by a hydrogen-like model; (−1/−2) at 0.10 eV; (−2/−3) at 0.45 eV.", "At a charge of 0, with one unpaired electron and 67% of the atoms' spin on two W, it has 2 N at 1.49 Å, where W had 6 N at 2.12 Å (of which 4 N are now 2.54 to 3.00 Å away), and lies 0.9 Å off the site. At a charge of −1, it has 1 N at 1.37 Å, where W had 6 N at 2.12 Å (of which 5 N are now 2.32 to 2.99 Å away), and lies 0.9 Å off the site. At a charge of −2, with one unpaired electron and 75% of the atoms' spin on two W, it has 1 N at 1.39 Å, where W had 6 N at 2.12 Å (of which 5 N are now 2.32 to 2.99 Å away), and lies 0.9 Å off the site. At a charge of −3, it has 2 N at 1.40 to 2.32 Å, where W had 6 N at 2.12 Å (of which 4 N are now 2.65 to 2.99 Å away), and lies 0.9 Å off the site.", "At a charge of −3, HSE06 leaves a force of 1.4 eV/Å, net of any in the perfect cell, on an atom, so that state might gain up to some tenths of an eV by relaxing.", "The charge −1 is stable by only 0.01 eV, which is within this method's error, so it may not be stable at all.", "The remaining notes are on the crystal's structure and ground state.", "Another structure of this formula, one built by analogy with a form of ZnMoN₂, in space group P6_3mc, lies 24 meV per atom below the crystal.", "In r²SCAN, a gap as narrow as this crystal's is often half the real one, or less."]}, "run_times": {"this_property": ["Our DFT code, r²SCAN single point (8 atoms, 192 k-points): 8 s on 4 vCPUs (Intel Xeon Platinum 8375C).", "Our DFT code, HSE06 single point with band energies (8 atoms, 243 k-points, bands at 2 k-points): 37 s on 16 vCPUs (AMD EPYC).", "Our DFT code, HSE06 single point (8 atoms, 243 k-points): 33 s on 16 vCPUs (Intel Xeon).", "Our DFT code, r²SCAN single point with band energies (8 atoms, 300 k-points, bands at 4 k-points): 6 s on 4 vCPUs (AMD EPYC).", "Our DFT code, r²SCAN DFPT Γ-point phonons, permittivity and Born charges with their ground state (8 atoms, 243 k-points, further k-points of its own for the field's response): 15 s on 16 vCPUs (AMD EPYC).", "pydefect, finite-size charge corrections, 25 runs: 2 to 4 s each on 4 vCPUs, summing to 57 s.", "Our DFT code, HSE06 single point of the perfect supercell for the step to the valence-band top (96 atoms, 1 k-point): 21 s on 16 vCPUs (Intel Xeon).", "Our DFT code, HSE06 single point with band edges for the step to the valence-band top (8 atoms, 300 k-points): 9 s on 16 vCPUs (Intel Xeon).", "Its runs, timed or not, include those on the perfect crystal, and the semilocal search for the defect's structures."]}}